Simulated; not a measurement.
{"formula": "LaYCl6", "space_group": "R-3", "property": "electric field gradients and quadrupole couplings", "method": {"name": "r²SCAN+rVV10", "program": "dft", "known_error": "In our tests on 74 crystals, 83 quadrupole couplings of various elements lay typically 10% from the measured ones, and within 25% four times in five, though small ones can be far off."}, "notes": ["The gradients are for atoms at rest. Vzz is the tensor's principal value of largest size. A coupling is the size of eQVzz/h, for the isotope's tabulated quadrupole moment Q (Stone, IAEA, INDC(NDS)-0833, 2021).", "The remaining notes are on the crystal's structure and ground state.", "The gap of a halide in r²SCAN+rVV10 is typically 25 to 35% too narrow, by our tests."], "structure": {"cell": {"a": 6.571, "c": 18.791}, "sites": [["La", "3a", 0, 0, 0], ["Y", "3b", 0, 0, 0.5], ["Cl", "18f", 0.0133, 0.331, 0.2476]], "relaxed_in": "r²SCAN+rVV10", "starting_structure": "a calculated one from the Alexandria database"}, "values": {"sites": {"La": {"Vzz_1e21_V_per_m2": -0.99, "asymmetry": 0.0, "isotope": "139La", "quadrupole_coupling_size_MHz": 4.94, "highest_NQR_line_MHz": 1.06}, "Y": {"Vzz_1e21_V_per_m2": -0.42, "asymmetry": 0.0}, "Cl": {"Vzz_1e21_V_per_m2": 5.31, "asymmetry": 0.35, "Vzz_axis": "at 21° to its shortest bond (to Y)", "isotope": "35Cl", "quadrupole_coupling_size_MHz": 10.5, "highest_NQR_line_MHz": 5.35}}}, "ground_state": {"method": "r²SCAN+rVV10", "program": "dft", "energy_above_hull_meV_per_atom": 85, "magnetic_order": "none"}, "notes_on_the_results": {"notes": ["By Löwdin's projections, Cl's p orbital along the axis of Vzz holds 1.75 electrons, and the two across it 1.86 each on average. These counts move charge from anions to cations, so they compare only between sites with like neighbours, and to about 0.03 electron. In our tests an imbalance of under 0.2 electron followed the gradient poorly."]}, "run_times": {"this_property": ["r²SCAN+rVV10 single point with electric field gradients (8 atoms, 196 k-points): 17 s on 4 vCPUs (Intel Xeon).", "r²SCAN+rVV10 single point (8 atoms, 196 k-points): 28 s on 4 vCPUs (Intel Xeon).", "Together these used 3.0 vCPU-minutes."]}}